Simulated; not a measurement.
{"material": "amorphous Si₅₀P₂₆B₂₄ oxide", "nominal_atomic_percent": {"B": 7.97, "O": 66.78, "P": 8.64, "Si": 16.61}, "how_its_cells_were_made": "The learned potential PET-MAD-S 1.6 cooled 6 melts of about 97 atoms (starting temperature 4300 to 4500 K) at 120 K/ps, with its pressure corrected to DFT's, to 45% of their starting temperature, and then to 300 K in a few ps. VASP, in r²SCAN+rVV10 without spin, then relaxed each glass's atoms and volume at 0 K. Springs kept the hot anions from pairing. So fast a quench leaves more disorder than a real glass has, and the composition may really crystallise or unmix.", "cell": "Number 2 of 6. One cell's values scatter about the glass's.", "atoms_in_the_cell": {"B": 7, "O": 65, "P": 9, "Si": 16}, "structure": {"method": "A learned potential's quench, last relaxed in r²SCAN+rVV10 by our DFT code.", "cubic_cell_side_angstrom": 11.032, "positions_angstrom": {"B": [[4.12, 9.39, 0.25], [6.4, 2.85, 7.82], [4.34, 4.49, 9.92], [5.27, 3.12, 0.89], [7.4, 5.0, 4.94], [7.72, 4.99, 7.55], [7.38, 0.18, 3.14]], "O": [[0.22, 4.64, 1.51], [5.96, 2.0, 1.16], [7.38, 3.74, 8.02], [0.82, 9.0, 10.32], [1.03, 2.23, 2.05], [7.57, 3.59, 4.74], [8.37, 8.28, 4.99], [10.07, 2.48, 0.55], [4.9, 3.76, 2.07], [10.89, 4.56, 9.49], [4.6, 8.2, 10.87], [10.55, 3.41, 7.22], [10.92, 7.11, 8.8], [0.87, 2.32, 8.98], [4.92, 7.77, 8.28], [4.25, 7.11, 4.8], [4.36, 6.1, 2.61], [1.82, 8.08, 4.6], [9.95, 6.66, 6.42], [4.41, 9.88, 1.55], [1.26, 6.56, 2.59], [2.56, 0.36, 2.44], [6.15, 7.77, 3.27], [3.04, 1.87, 7.58], [9.43, 2.47, 9.24], [9.69, 3.29, 3.05], [10.57, 7.34, 4.13], [4.89, 3.48, 10.67], [8.49, 5.71, 4.29], [9.6, 1.96, 5.24], [11.01, 11.02, 2.63], [10.04, 10.56, 8.38], [1.32, 5.71, 4.93], [3.55, 4.14, 8.84], [8.13, 1.2, 10.88], [9.92, 6.83, 1.53], [2.83, 4.79, 1.1], [6.51, 1.6, 8.4], [7.07, 10.79, 1.87], [7.55, 10.24, 8.85], [7.36, 5.45, 6.34], [8.31, 10.34, 6.52], [6.11, 8.93, 6.19], [3.24, 10.1, 10.54], [7.92, 1.42, 3.28], [1.01, 6.52, 0.14], [3.68, 9.69, 3.89], [0.93, 3.17, 4.96], [7.06, 10.45, 4.22], [2.56, 7.29, 9.3], [0.72, 1.15, 6.62], [5.85, 0.04, 10.49], [3.02, 4.21, 3.6], [8.75, 8.36, 8.0], [1.72, 10.93, 8.78], [5.04, 10.43, 8.07], [8.51, 5.77, 8.39], [3.52, 9.04, 6.42], [7.94, 3.75, 10.97], [1.14, 0.4, 0.35], [4.68, 5.79, 10.08], [2.12, 8.95, 1.97], [3.0, 4.17, 6.26], [6.03, 5.39, 4.35], [5.28, 3.17, 7.1]], "P": [[8.79, 2.6, 10.7], [1.05, 0.66, 1.9], [0.17, 6.19, 1.38], [8.79, 9.92, 7.96], [10.72, 3.31, 8.78], [5.39, 6.64, 3.75], [3.13, 9.89, 2.43], [3.7, 4.72, 2.26], [0.97, 6.92, 4.06]], "Si": [[10.95, 2.39, 5.97], [1.68, 10.34, 10.27], [7.43, 9.48, 5.42], [4.92, 9.03, 7.28], [2.11, 4.26, 4.94], [3.38, 8.47, 4.94], [8.64, 2.6, 4.09], [9.55, 6.93, 7.97], [10.72, 3.18, 1.85], [3.72, 3.33, 7.46], [1.6, 1.25, 7.97], [9.21, 6.93, 5.0], [6.75, 0.73, 0.62], [4.15, 7.25, 9.62], [6.21, 0.12, 8.91], [1.04, 7.47, 9.85]]}}, "density": {"method": "The volume that VASP's r²SCAN+rVV10 gave after the learned potential's quench.", "known_error": "It was 4% from the measured density (root mean square) in 45 oxide glasses and dense films.", "g_per_cm3": 2.28}, "thermal_conductivity": {"method": "Calculated by the harmonic theory of Allen and Feldman, in r²SCAN+rVV10 without spin, by our plane-wave PAW DFT code. That relaxed the cell's atoms again at its volume, to 0.003 eV/Å, and found its force constants by perturbation theory, at 500 eV and Γ. They were interpolated to 4×4×4 wavevectors, with the long-ranged forces of the Born charges. A mode's diffusivity sums its couplings to the others by the heat flux, and we gave that sum's delta function a Gaussian's standard deviation of 1.6 meV, which is four spacings of the lower half of the modes. The modes have Bose–Einstein statistics, and the structure is frozen at every temperature. Anharmonicity, the long free paths of sound waves, any electrons' heat and a film's interfaces are left out.", "known_error": "It usually reads low, and it failed its check on films. For about 55 bulk oxide glasses at room temperature, it gave a median 0.8 of the measured value, and 0.65 to 1.1 for eight in ten. About a quarter of those were measured as diffusivities, which we multiplied by our own heat capacities. For 19 oxide and nitride films the median was 0.8 too, but that range was 0.5 to 1.6, and it predicted the changes between one laboratory's films no better than assuming none. In–Zn and In–Ga–Zn oxides read 0.45 to 0.75, and no oxide of Hf or Zr could be checked. Other temperatures are nearly unchecked, and the cold values can be much lower still, as Si₃N₄'s was at 100 K.", "at_300_k_w_per_m_k": 0.787, "along_x_y_and_z_at_300_k_w_per_m_k": [0.715, 0.785, 0.86], "by_temperature_w_per_m_k": {"100 K": 0.399, "150 K": 0.545, "200 K": 0.65, "250 K": 0.727, "300 K": 0.787, "400 K": 0.871, "500 K": 0.927, "600 K": 0.964}}, "dielectric_response": {"method": "Perturbation theory in r²SCAN+rVV10 by our DFT code, on a shifted 2×2×2 mesh, with the ions' part from the harmonic modes at Γ. One soft mode can dominate that part in a cell.", "known_error": "These weren't themselves checked against measurements. In 356 oxide cells both constants were a median 2% above those of a method in VASP, whose static constant erred by about 25% against measured oxides. That one was 1.6 to 1.8 times too high for five of nine films with much La or Zr, and only 0.4 to 0.6 of the four highest measured constants, those of Nb₂O₅, SrTa₂O₆, LaLuO₃ and a bismuth borate.", "electronic_dielectric_constant": 2.22, "static_dielectric_constant": 4.15, "mean_born_charges_e": {"B": 2.4, "O": -1.56, "P": 3.38, "Si": 3.37}}, "run_times": ["r²SCAN+rVV10 relaxation, perturbation theory with a field and Allen–Feldman sums in our DFT code (97 atoms): 342 s on 16 vCPUs (AMD EPYC)."]}